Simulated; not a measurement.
{"formula": "DyAsS", "space_group": "Pnma", "property": "Seebeck coefficient against doping and temperature", "of": {"carriers": "electrons"}, "method": {"name": "Boltzmann equation at a constant relaxation time, on r²SCAN's bands with spin–orbit coupling", "program": "VASP 6.6.1 and BoltzTraP2 26.3.1", "known_error": "In our tests on six undoped semimetals at 300 K, it had the wrong sign in four, and missed the measured coefficients by 9 to 177 μV/K. In later tests with our DFT code on ScAs and WSi₂, whose bands overlap by over 1 eV, it had the right signs, and missed their small coefficients by up to 7 μV/K. In our tests on 18 doped crystals with gaps under 1 eV in r²SCAN, it missed 76 measured coefficients by 24 μV/K in the median, and nine in ten by under 100."}, "notes": ["The bands are VASP's, with its own PAW files, since our DFT code can't give spin–orbit coupling with the PAW files that we made to hold 4f in the core. So their gap without the coupling can differ from the ground state's.", "BoltzTraP2 interpolated the bands from 632 k-points that symmetry leaves distinct, and misses further points near the edges by about 7 meV.", "Each mass is that of one parabolic band with as many electrons and the same conductivity or Seebeck coefficient. Those are of the electrons alone, and count the undoped crystal's own among them.", "While one sign of carrier conducts, the coefficient depends on how the relaxation time changes with energy, and not on its length. The second set of values has scattering in proportion to the density of states, which in doped crystals missed measurements by more, nearly always falling short, and sometimes had the wrong sign.", "The highest power factor is sought among the dopings of 10¹⁷ to 10²¹ per cm³ that give the coefficient the carriers' own sign, and leave the Fermi level within 0.5 eV of the gap.", "Doping only moves the Fermi level in the static crystal's bands, which is crude at 10²¹ per cm³. Phonon drag and polarons are left out, and whether the crystal can be so doped or so heated isn't calculated.", "The remaining notes are on the crystal's structure and ground state.", "Dy is calculated as trivalent, with its 4f electrons held in the core, so their moment and levels are left out. Its PAW file is pslibrary's, regenerated with an added f projector that was set by agreement with VASP."], "caution": "Some of these results are doubtful; see the notes after them.", "structure": {"cell": {"a": 16.946, "b": 3.811, "c": 3.84}, "sites": [["Dy", "4c", 0.1456, 0.25, 0.2347], ["As", "4c", 0.0014, 0.25, 0.7165], ["S", "4c", 0.3129, 0.25, 0.2371]], "relaxed_in": "r²SCAN", "starting_structure": "a calculated one from the Open Quantum Materials Database"}, "values": {"net_doping_per_cm3": [1e+18, 1e+19, 1e+20, 1e+21], "seebeck_coefficient_microvolt_per_K": {"300 K": [-127, -239, -110, -20], "600 K": [-81, -126, -157, -42], "900 K": [-74, -94, -162, -67]}, "seebeck_coefficient_with_scattering_by_density_of_states_microvolt_per_K": {"300 K": [104, -95, -95, -5], "600 K": [90, 66, -100, -8], "900 K": [59, 52, -45, -17]}, "seebeck_coefficient_by_axis_microvolt_per_K": {"a": {"300 K": [179, -14, -166, -23], "600 K": [91, 51, -232, -58], "900 K": [78, 50, -180, -90]}, "b": {"300 K": [-172, -247, -105, -18], "600 K": [-98, -141, -152, -37], "900 K": [-83, -102, -159, -58]}, "c": {"300 K": [11, -196, -135, -24], "600 K": [-30, -79, -174, -55], "900 K": [-53, -74, -172, -91]}}, "conductivity_over_relaxation_time_1e18_per_ohm_m_s": {"300 K": [2.3, 4.3, 33, 190], "600 K": [8.9, 9.7, 30, 190], "900 K": [16, 17, 31, 180]}, "conductivity_over_relaxation_time_by_axis_1e18_per_ohm_m_s": {"a": {"300 K": [0.037, 0.026, 0.12, 7.3], "600 K": [0.18, 0.16, 0.25, 6.8], "900 K": [0.4, 0.38, 0.47, 6.4]}, "b": {"300 K": [5.2, 11, 81, 410], "600 K": [20, 22, 72, 410], "900 K": [37, 39, 72, 390]}, "c": {"300 K": [1.6, 2.1, 17, 150], "600 K": [6.4, 6.6, 18, 150], "900 K": [12, 12, 21, 150]}}, "undoped_seebeck_coefficient_microvolt_per_K": {"300 K": -92, "600 K": -75, "900 K": -72}, "undoped_seebeck_coefficient_with_scattering_by_density_of_states_microvolt_per_K": {"300 K": 127, "600 K": 92, "900 K": 60}, "undoped_seebeck_coefficient_by_axis_microvolt_per_K": {"a": {"300 K": 189, "600 K": 94, "900 K": 81}, "b": {"300 K": -140, "600 K": -92, "900 K": -80}, "c": {"300 K": 43, "600 K": -25, "900 K": -50}}, "undoped_conductivity_over_relaxation_time_1e18_per_ohm_m_s": {"300 K": 2.2, "600 K": 8.9, "900 K": 16}, "undoped_conductivity_over_relaxation_time_by_axis_1e18_per_ohm_m_s": {"a": {"300 K": 0.041, "600 K": 0.18, "900 K": 0.4}, "b": {"300 K": 4.8, "600 K": 20, "900 K": 37}, "c": {"300 K": 1.7, "600 K": 6.5, "900 K": 12}}, "undoped_carriers_of_each_sign_per_cm3": {"300 K": 3.2e+18, "600 K": 1.5e+19, "900 K": 3.2e+19}, "fermi_level_above_the_conduction_band_bottom_eV": {"300 K": [-0.05, -0.02, 0.06, 0.39], "600 K": [-0.08, -0.07, 0.04, 0.38], "900 K": [-0.11, -0.1, 0.0, 0.36]}, "conductivity_mass_in_electron_masses": {"300 K": [0.076, 0.077, 0.087, 0.15], "600 K": [0.091, 0.092, 0.098, 0.15], "900 K": [0.1, 0.1, 0.11, 0.15]}, "seebeck_mass_in_electron_masses": {"300 K": [0.97, 0.96, 0.87, 0.66], "600 K": [0.83, 0.83, 0.78, 0.71], "900 K": [0.76, 0.76, 0.74, 0.77]}, "highest_power_factor_over_relaxation_time_1e10_W_per_m_K2_s": {"300 K": 45, "600 K": 75, "900 K": 100}, "doping_at_that_power_factor_per_cm3": {"300 K": 5e+19, "600 K": 1e+20, "900 K": 2e+20}, "seebeck_coefficient_at_that_power_factor_microvolt_per_K": {"300 K": -155, "600 K": -146, "900 K": -134}, "gap_of_these_bands_eV": 0.08}, "ground_state": {"method": "r²SCAN", "program": "our DFT code", "energy_above_hull_meV_per_atom": 0, "magnetic_order_without_4f_moments": "none"}, "notes_on_the_results": {"notes": ["The undoped crystal's own electrons and holes change the coefficient by 10 μV/K or more up to 10¹⁹ per cm³ at 300 K, up to 10²⁰ at 600 K and up to 10²⁰ at 900 K, and the second set's often at heavier doping and lower temperature too. Those values hang on the gap, and on giving electrons and holes the same relaxation time. r²SCAN usually makes a gap too narrow. In our DFT code and without spin–orbit coupling, HSE06 gives these bands a gap of 0.03 eV.", "The bands have a gap of 0.08 eV, against a gap or overlap of under 0.05 eV without spin–orbit coupling. A narrow gap or an overlap can change much with the method, and these results with it. The 4f electrons of Dy are held in the core. That leaves out their moments, which would scatter the carriers, and their levels, which may lie in the gap and trap them.", "Within 0.3 eV of their bottom, the conduction bands have minima at a point near k = (0.17, 0.02, 0.47) (2 valleys), at a point near k = (0.5, 0.02, 0.5) (2 valleys) and at Γ (one valley, 0.12 eV higher). Here k is in the reciprocal axes of the conventional cell. Valleys with a barrier of under 15 meV between them count as one.", "If the real crystal has a gap, even HSE06 may leave it too narrow or closed, since the structure was relaxed without one, which can move the bonds that set it.", "The undoped values hang on the gap, and the coefficient above all on the assumption that electrons and holes have the same relaxation time. At 300, 600 and 900 K the two sets disagree even in its sign, so the bands alone don't settle it.", "The values without an axis are for grains of all orientations side by side. It can conduct under 5% as well along a as it does at best, so the coefficient there is of little use, and a few carriers of the other sign can set it.", "The remaining notes are on the crystal's structure and ground state.", "Only estimates put some other structures of this formula higher, so one may still be lower. They rest on stored DFT results in VASP's r²SCAN, shifted by a fit to the scale of our DFT code's r²SCAN. Only the shift depends on structures that a learned potential relaxed.", "The ground state's bands, in r²SCAN, touch or overlap only slightly, and that functional can close a real gap."]}, "run_times": {"this_property": ["VASP, r²SCAN single point, 2 runs (12 atoms): 64 s (24 k-points, light settings) and 3.7 min (80 k-points) on 4 vCPUs.", "VASP, r²SCAN single point with band energies (12 atoms, 80 k-points, bands at 541 k-points): 15 min on 16 vCPUs (AMD EPYC).", "VASP, r²SCAN+SOC single point with band energies, 4 runs (12 atoms, 72 k-points): from 11 min (bands at 42 k-points) to 71 min (bands at 256 k-points) on 16 vCPUs (AMD EPYC), summing to 2.8 h.", "BoltzTraP2, band interpolation and Boltzmann transport (12 atoms, 9 bands, 632 irreducible k-points): 18 s on 4 vCPUs (Intel Xeon).", "BoltzTraP2, band interpolation and search for valleys (12 atoms, 9 bands, 632 irreducible k-points): 16 s on 4 vCPUs (Intel Xeon).", "Together these used 50 vCPU-hours."]}}